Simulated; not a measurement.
{"formula": "K2CdO2", "space_group": "Pbcn", "property": "point defect", "of": {"defect": "interstitial Cd"}, "method": {"name": "r²SCAN supercell at one k-point, searched from several starting structures in PBEsol, corrected for its size, and set against HSE06's band edges", "program": "VASP 6.6.1, with our DFT code for the band edges and the permittivity, and pydefect 0.10.1 for the correction"}, "notes": ["Charges from +2 to 0 were calculated, in a supercell of 80 atoms whose images lie 12.3 Å apart. There, at one mean-value k-point, away from Γ, VASP relaxed seven defect structures with PBEsol, and then, with r²SCAN, the best at each charge that the defect held. A relaxation stops, often at its first step in the second functional, once it is predicted to gain under 4 meV more in the first or 8 meV in the second, and that gain is counted. One that runs out of steps may have up to 50 meV left. The size correction (after Kumagai and Oba) uses a static permittivity of 8.4 to 11.5 by axis.", "Only its likeliest places were calculated, so a lower one may have been missed. Only the nearest neighbours are listed, so longer bonds may be left out.", "The remaining notes are on the crystal's structure and ground state.", "The gap of an oxide of Zn, Cd, In or tetravalent Sn in r²SCAN is often half the real one."], "caution": "Some of these results are doubtful; see the notes after them.", "values": {"stable_charges": null, "transition_levels": null, "formation_energy_with_fermi_level_at_valence_band_top_eV": null, "formation_energy_with_fermi_level_in_mid_gap_eV": null}, "structure": {"cell": {"a": 9.974, "b": 6.173, "c": 6.196}, "sites": [["K", "8d", 0.1554, 0.102, 0.1087], ["Cd", "4c", 0, 0.5388, 0.25], ["O", "8d", 0.0992, 0.3003, 0.4794]], "relaxed_in": "r²SCAN", "starting_structure": "a measured one from the Crystallography Open Database"}, "ground_state": {"method": "r²SCAN", "program": "our DFT code", "energy_above_hull_meV_per_atom": 0, "magnetic_order": "none"}, "notes_on_the_results": {"notes": ["The band edges are HSE06's, by our DFT code, 2.7 eV apart. Aligned by the mean electrostatic potential, HSE06's valence-band top lies 0.67 eV below r²SCAN's, and its conduction-band bottom 0.25 eV above r²SCAN's, whose gap is 1.81 eV with the supercell's settings. Unless it is said below, a deep level stays put while those edges move, so its depth changes by that edge's shift.", "The defect's levels aren't settled, since at a charge of 0 the whole cell rearranged. Started from the same rearrangement, the perfect supercell gains nothing that matters in PBEsol, so the rearrangement is the defect's own, and reaches too far for this cell.", "The study goes on without counting those runs of the defect, so none of the numbers below is settled. As the Fermi level rises through the gap, the defect's charge goes from +2 to +1, then 0. (+2/+1) lies 1.74 eV above the valence-band top and 0.99 eV below the conduction-band bottom: its electron traps itself on and around one Cd (one with 4 O neighbours). That comes from the closed shell's own orbital, counted from the band edge, which avoids the self-interaction that spreads such a carrier. This level moves with that edge, so HSE06's shift is no part of its depth. In our tests an electron that spreads this far over its neighbours came out up to 1 eV deeper than in HSE06, where that charge often wasn't stable. (+1/0) isn't settled: it comes out 2.28 eV above the valence-band top and 0.45 eV below the conduction-band bottom, but would move towards the trapped electron's level by as much as that one is too deep. The crossing (+2/0) doesn't depend on that, and lies 2.01 eV above the valence-band top.", "At a charge of +2, it has 4 O at 2.15 to 2.41 Å, and one K atom has moved 1.0 Å away from it. At a charge of 0, it has 1 O at 2.27 Å, and one K atom has moved 1.9 Å away from it. At a charge of +1 the defect has the trapped electron. 24% of its orbital is on one Cd, with 34% in all on four O and 7% on one K nearby. The Cd's 4 bonds to O, of 2.15 to 2.41 Å, lengthen by between 0.08 and 0.77 Å. The Cd moves 0.26 Å relative to those neighbours.", "Formation energy, not settled: 1.27 eV with the Fermi level in mid-gap (−1.46 eV at the valence-band top and 2.56 eV at the conduction-band bottom), under the conditions of growth that favour the defect most, with a chemical potential, counted from the element at 0 K, of −0.04 eV for Cd, in equilibrium with solid KCd₁₃ from the Materials Project and solid CdO from the Materials Project. Under the conditions that favour it least, it costs 1.66 eV more. Where the energy is below zero, the defect would form until it had moved the Fermi level.", "At a charge of +1 the defect can capture a hole from the valence-band top, which frees 1.74 eV. Its luminescence isn't settled, since its levels aren't, so these numbers are only for information. The atoms then move, by 4.9 amu^½ Å in mass-weighted distance, and give 0.90 eV to phonons, so the emission peaks at 0.83 eV. Of that relaxation, 0.27 eV is the correction for the cell's size, mostly for the ions' polarisation beyond it. The motion and its forces are only those within the cell. By the forces that set off that motion, the phonons' mean energy is 35 meV, and so the Huang–Rhys factor is 26. That makes the band 0.42 eV wide at half its height in the cold, and 0.55 eV at 300 K. The two states' parabolas cross 0.19 eV up, which is the classical barrier to capture without light. Any error in HSE06's gap passes into these energies.", "At a charge of 0 at least one starting structure didn't settle, or rearranged the whole cell, and is left out. No run was made at a negative charge, since the search stops where PBEsol shows no level of the defect's own for more electrons, so such a state isn't ruled out.", "These further numbers aren't settled. Another state at a charge of 0 isn't counted, since the whole cell rearranged. If it is counted, then by r²SCAN's own states, at +2, +1 and 0, without the trapped one, (+2/0) lies 0.76 eV below the conduction-band bottom.", "The remaining notes are on the crystal's structure and ground state.", "Learned potentials relaxed some other structures of this formula and put them higher, and DFT didn't calculate them, so one may still be lower."], "on_the_method": {"known_error": "This sort of defect wasn't checked systematically, but donors' levels deeper than 0.1 eV were 0.4 eV from measured ones on average, and anion vacancies' 0.6 eV; formation energies were 0.5 eV off for Schottky and Frenkel pairs, nearly all in halides, and a like calculation of neutral oxygen vacancies was 0.8 eV off."}}, "run_times": {"this_property": ["Our DFT code, r²SCAN single point (20 atoms, 24 k-points): 21 s on 4 vCPUs (Intel Xeon).", "Our DFT code, HSE06 single point (20 atoms, 24 k-points): 69 s on 16 vCPUs (AMD EPYC).", "Our DFT code, r²SCAN single point with band energies (20 atoms, 75 k-points, bands at 4 k-points): 37 s on 4 vCPUs (Intel Xeon).", "Our DFT code, r²SCAN DFPT Γ-point phonons, permittivity and Born charges with their ground state (20 atoms, 36 k-points, further k-points of its own for the field's response): 97 s on 16 vCPUs (AMD EPYC).", "pydefect, finite-size charge corrections, 12 runs: 2 to 5 s each on 4 vCPUs (AMD EPYC), summing to 33 s.", "Its runs, timed or not, include those on the perfect crystal, and any on an element, but not those behind its hull of competing phases."]}}